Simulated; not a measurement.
{"formula": "ZnMn2Se4", "space_group": "Fd-3m", "property": "surface energy and work function", "of": {"face": "(1 1 0)", "terminations": ["half a plane of Se, with Mn at 0.12 Å beneath it as cut", "half a plane of Se, with ZnMnSe2 at 1.77 Å beneath it as cut"]}, "method": {"name": "r²SCAN on a slab", "program": "dft", "known_error": "In our r²SCAN tests on four faces of Fe and Ni, work functions were 0.25 to 1.0 eV too low, and Fe's mean surface energy matched measurement; other magnets' are untested."}, "notes": ["The slab was started in the crystal's magnetic order, and no other was tried at the face.", "The surface stress is rough: in our test on one face of a metal, it went from 0.8 to 1.9 N/m with the mesh and the thickness.", "The moments are sizes, for each element's outermost atoms, however deep those lie. Each is within a sphere whose radius is about 0.4 of its atom's shortest bond, so a change in that bond at the face changes the value by that alone.", "The cut leaves half of one plane on each side, and a face that ends in a whole plane can have very different values.", "The cut breaks 8.7 Mn–Se (2.58 Å) and 3.7 Zn–Se (2.45 Å) bonds per nm², for the two new faces together.", "The slab's two sides differ, so its energy and stress are their means, and any pair of numbers is in the order of the terminations.", "The slab is bare and stoichiometric. A learned potential (PET-OMat) chose its cut and starting positions, from which r²SCAN relaxed it, with its middle held. A reconstruction may have been missed, and no other thickness was tried.", "The remaining notes are on the crystal's structure and ground state.", "Without a U, r²SCAN can turn an insulating sulfide or selenide with moments into a metal, as r²SCAN did GaV₄S₈ in our tests, though most such metals had no gap in HSE06 either.", "r²SCAN can give a metal moments that are too large, or that the real one lacks, and can choose the wrong order."], "caution": "Some of these results are doubtful; see the notes after them.", "values": {"mean_surface_energy_J_per_m2": 0.62, "work_function_eV": [5.08, 5.54], "mean_tensile_surface_stress_averaged_over_directions_N_per_m": 0.0, "outer_atoms_move_out_from_slab_middle_A": [{"Se": 0.23}, {"Se": -0.2}], "moment_within_spheres_of_topmost_atoms_μB": [{"Mn": 4.07}, {"Mn": 3.73}], "their_moment_within_spheres_in_the_crystal_μB": [{"Mn": 3.97}, {"Mn": 3.97}]}, "structure": {"origin_choice": 2, "cell": {"a": 10.656}, "sites": [["Zn", "8a", 0.125, 0.125, 0.125], ["Mn", "16d", 0.5, 0.5, 0.5], ["Se", "32e", 0.2578, 0.2578, 0.2578]], "relaxed_in": "r²SCAN", "starting_structure": "a calculated one from the Materials Project", "slab": {"atoms": 42, "thickness_A": 11.3, "surface_cell": {"a": 7.53, "b": 10.66, "gamma": 90.0}}}, "ground_state": {"method": "r²SCAN", "program": "dft", "energy_above_hull_meV_per_atom": 33, "magnetic_order": "ferromagnetic"}, "notes_on_the_results": {"notes": ["Relaxing moves Zn atoms by up to 1.0 Å, so the values are of a face that has rearranged, and may no longer end as it was cut.", "Another cut of this face gives 0.53 J/m², as the mean of its two sides.", "The remaining notes are on the crystal's structure and ground state.", "The Mn ions lie on a symmetry axis and, by a rough count from the net moment, may have their d level partly filled, and no run started from a Jahn–Teller distortion that alternates from ion to ion. So r²SCAN could have missed a gap that needs such a distortion, or an order of the orbitals or charges."]}, "run_times": {"this_property": ["The learned potential PET-OMat, first guess at the structure, which DFT may not use (14 atoms): 8 s on 4 vCPUs (AMD EPYC).", "The learned potential PET-OMat, screening and relaxations of candidate slabs, 3 runs (at most 96 atoms): from 94 s (1 face) to 4.0 min (7 faces) on 16 vCPUs (AMD EPYC), summing to 7.5 min.", "r²SCAN relaxation in a fixed cell (28 atoms, 25 k-points, spin-polarised, cell with vacuum, 6 steps): 3.7 min on 4 vCPUs (Intel Xeon 6975P-C).", "r²SCAN relaxation in a fixed cell, 2 runs (56 atoms, 15 k-points, spin-polarised, cell with vacuum): 1.9 min (4 steps) and 2.2 min (5 steps) on 16 vCPUs (AMD EPYC).", "r²SCAN relaxation in a fixed cell (42 atoms, 20 k-points, spin-polarised, cell with vacuum, 4 steps): 7 s on one H100 GPU.", "r²SCAN single point, 3 runs (spin-polarised): from 2.5 min (14 atoms, 864 k-points) to 8.5 min (28 atoms, 64 k-points, cell with vacuum) on 4 vCPUs, summing to 14 min.", "r²SCAN single point, 3 runs (spin-polarised): from 2.2 min (56 atoms, 40 k-points, cell with vacuum) to 3.7 min (56 atoms, 32 k-points, cell with vacuum) on 16 vCPUs (AMD EPYC), summing to 8.9 min.", "r²SCAN single point, 2 runs (spin-polarised): 8 s (42 atoms, 48 k-points, cell with vacuum) and 11 s (28 atoms, 416 k-points) on one H100 GPU.", "r²SCAN relaxation in a fixed cell, 2 runs (spin-polarised, cell with vacuum): 56 s (28 atoms, 25 k-points, 6 steps) and 3.0 min (42 atoms, 20 k-points, 4 steps) on 16 vCPUs (AMD EPYC).", "r²SCAN single point, 3 runs (spin-polarised): from 46 s (14 atoms, 704 k-points) to 4.0 min (42 atoms, 48 k-points, cell with vacuum) on 16 vCPUs (AMD EPYC), summing to 5.8 min.", "Together these used 9.3 vCPU-hours and 27 s of an H100.", "These runs were for 6 cuts of its faces together."]}}